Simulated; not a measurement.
{"material": "amorphous SiO₂/largely crystalline HfO₂ with an oxide layer of 75% Ti and 25% W", "family": "dipole layers between amorphous silica and largely crystalline hafnia", "design": {"dopant": "W", "codopant": "Ti", "share": 75}, "added_cations_1e14_per_cm2": {"Ti": 5.44, "W": 1.81}, "method": "Learned potentials made this structure. NEP89 quenched the two films, and PET-MAD relaxed them, and then, with every mass set to 25 u, melted the middle of the stack at 5000 K, held it at 3200 K for 4.5 ps, cooled it to 1400 K in 9 ps and then to 100 K, and relaxed it. r²SCAN at 500 eV (PAW, Γ point, dipole correction) then relaxed it for up to 12 steps, towards 0.12 eV/Å. Atoms tagged 0 stayed where the potentials put them, and those tagged 2 moved as one body. The undoped stacks' and crystalline oxides' values were calculated beforehand in the DFT code, with the same PAW files. A threshold shift is the vacuum step of a blank, which is the same stack with a layer of HfO₂, less this stack's.", "check_against_measurements": "This method missed its check: for six elements, differences between mean shifts were 0.32 V off, where 0.25 was allowed and predicting no change gives 0.44. That supports a large change's direction, and not its size. The other quantities are unchecked. Measured with Ti alone, in other stacks: about +0.25 V for 1 nm of its oxide (Maeng et al., Applied Physics Letters 96, 082905, 2010). No measured shift was compared for W.", "limits": "There is no silicon channel, gate metal or fixed charge, and the layer was put at the interface by hand. The potentials have no explicit long-range electrostatics. PET-MAD's energies favour large dipoles more than r²SCAN's do, so it probably exaggerates differences between layers. The slab's free faces can set its gap. The melt's height is fixed by an assumed volume for each oxide, which the added thickness mostly repeats.", "note": "This is one small glass. Its step scatters from glass to glass by 0.6 to 1.2 V, depending on the layer, so only the mean of many is a prediction. A state's shares are as the DFT code divides it among the atoms, and another division would give other shares.", "zero_of_the_shifts": "The blank only adds HfO₂ to HfO₂, which should shift nothing, yet its vacuum step lies 0.26 ± 0.05 V from that of the stack with no layer, for an unknown cause. So the zero of these shifts is unsure by about that much, and those from the blank were mostly more negative than the measured ones. This layer's mean shift is negative from the blank and positive from the stack with no layer, so the calculation doesn't show which way it moves a threshold.", "threshold_shift_of_all_cells_V": {"mean": -0.244, "standard_error": 0.078, "cells": 125, "mean_from_the_stack_with_no_layer": 0.011}, "r2SCAN": {"vacuum_step_hafnia_less_silica_eV": -0.422, "slab_gap_eV": 2.669, "highest_filled_state_shares": {"O": 0.94, "Si": 0.0, "Hf": 0.06, "Ti": 0.0, "W": 0.0}, "lowest_empty_state_shares": {"O": 0.3, "Si": 0.01, "Hf": 0.01, "Ti": 0.28, "W": 0.39}, "threshold_shift_V": -0.032, "largest_force_left_eV_per_angstrom": 0.096, "dopants": {"Ti": {"effective_coordination_number": 4.04, "oxygen_bond_angstrom": 1.846, "share_of_its_oxygens_on_Si": 0.14, "share_of_its_oxygens_on_Hf": 0.57}, "W": {"effective_coordination_number": 4.84, "oxygen_bond_angstrom": 1.855, "share_of_its_oxygens_on_Si": 0.5, "share_of_its_oxygens_on_Hf": 0.1}}, "Si_O_Si_bridges": 42, "oxygens_on_one_Si": 12, "O_O_bonds": 0}, "structure_from_the_learned_potentials": {"cell_angstrom": [10.5, 10.5, 30.0], "elements": "O O Si Si Si O O O Si O O Si O O Si O Si O Si Si O O O O O Si O Si O O O O Si O Si Si O O Si O O O O Si O O O O O O Si O O Si O O O O O O Si O Si O Si Si O O O Si Si O O O O O O O Hf O O Hf O Hf O Hf Hf O Hf O Hf Hf O O Hf O O O Hf O O O O O O Hf O O Hf O O Hf O O Hf O Hf O Hf O Hf Hf Hf O Hf O Hf O O O Hf O O O O O O O O O Hf O O Hf O O O O O Ti O O O O Ti O Ti W O O Ti O O Ti W O O Ti O O", "tags": "11100011100110011011101000011110000000100010011110101111001111101011100022111121112122111221121122212221122111211111211112212211121212112211111211111111111111111111111111", "positions_angstrom": [[5.878, 8.207, 9.828], [9.69, 1.118, 10.351], [1.036, 6.46, 11.37], [5.177, 0.056, 7.124], [10.236, 8.836, 7.51], [8.065, 0.122, 8.823], [1.135, 4.398, 13.903], [9.982, 0.29, 12.796], [4.28, 2.52, 11.589], [1.141, 4.42, 7.904], [4.697, 5.555, 5.944], [2.581, 4.623, 13.172], [8.453, 2.159, 14.835], [2.021, 5.082, 5.539], [1.091, 3.98, 6.337], [0.919, 7.9, 12.174], [3.17, 6.494, 15.216], [6.965, 6.523, 7.087], [9.148, 10.174, 9.871], [4.843, 4.678, 9.744], [1.268, 6.442, 9.754], [5.476, 10.496, 8.687], [7.949, 6.712, 9.522], [4.266, 1.364, 6.725], [8.49, 2.088, 7.094], [3.159, 6.142, 6.069], [2.283, 10.496, 5.754], [5.036, 9.558, 9.905], [10.201, 5.579, 11.644], [1.451, 0.278, 10.928], [5.483, 5.89, 10.566], [9.384, 10.019, 6.714], [2.674, 8.983, 6.267], [4.204, 9.258, 6.845], [2.622, 1.268, 6.737], [8.585, 3.684, 6.751], [8.774, 4.814, 7.931], [2.877, 6.382, 7.657], [2.602, 0.475, 9.817], [6.706, 0.15, 6.518], [2.934, 7.616, 5.386], [1.292, 8.655, 7.099], [2.069, 10.101, 19.313], [8.154, 0.487, 7.245], [1.854, 2.555, 6.159], [8.489, 9.44, 11.155], [3.229, 4.669, 9.552], [8.425, 8.68, 13.647], [5.756, 8.615, 13.659], [9.471, 7.399, 7.317], [7.122, 7.708, 13.563], [7.084, 4.106, 6.16], [7.132, 7.039, 12.085], [0.229, 1.102, 11.586], [5.447, 10.106, 11.365], [3.566, 1.568, 10.513], [10.009, 3.853, 5.904], [5.543, 4.683, 8.307], [2.635, 7.638, 14.204], [10.449, 0.907, 16.686], [8.572, 9.993, 12.697], [5.06, 9.234, 17.376], [1.105, 8.033, 13.804], [2.164, 1.002, 8.297], [6.672, 6.973, 10.508], [2.068, 5.464, 8.72], [2.34, 5.725, 12.01], [3.403, 9.546, 9.784], [3.226, 3.324, 12.498], [8.352, 6.4, 7.95], [6.032, 5.204, 6.834], [10.206, 9.215, 9.091], [9.441, 3.279, 22.97], [1.935, 10.14, 22.351], [9.938, 1.655, 21.039], [2.632, 9.56, 16.887], [7.999, 6.611, 19.482], [10.399, 8.599, 17.359], [3.378, 8.54, 22.8], [1.851, 6.103, 16.128], [7.79, 4.331, 21.047], [7.437, 4.715, 15.648], [10.02, 8.623, 24.615], [5.934, 3.616, 21.619], [1.966, 1.545, 24.276], [3.147, 1.503, 22.613], [3.421, 8.583, 18.763], [5.131, 5.688, 21.685], [6.14, 7.466, 16.862], [4.195, 3.322, 22.766], [8.753, 1.36, 22.765], [6.535, 10.363, 18.587], [3.027, 8.042, 20.832], [6.877, 4.696, 23.51], [6.003, 0.105, 21.651], [7.549, 0.791, 17.137], [9.832, 6.973, 22.729], [7.279, 7.686, 24.541], [6.003, 6.56, 23.589], [3.455, 4.25, 17.432], [9.946, 10.115, 22.475], [1.571, 3.495, 22.476], [2.047, 8.591, 24.43], [4.685, 1.217, 17.875], [0.766, 9.382, 14.631], [0.692, 6.866, 24.19], [1.789, 6.755, 22.491], [1.95, 1.573, 20.92], [6.355, 7.267, 20.568], [2.722, 4.9, 20.557], [1.958, 4.97, 24.499], [3.41, 1.166, 19.501], [8.027, 3.497, 17.145], [1.889, 2.554, 18.733], [7.906, 4.62, 19.018], [4.642, 9.946, 19.845], [8.786, 5.183, 22.731], [6.845, 1.088, 20.05], [0.572, 3.284, 20.447], [5.249, 1.785, 12.7], [1.341, 6.681, 20.495], [3.09, 5.116, 22.791], [0.578, 3.328, 24.17], [0.584, 3.789, 16.409], [8.448, 8.483, 23.136], [9.962, 1.363, 24.458], [0.477, 10.388, 20.633], [0.057, 5.186, 21.016], [4.581, 1.749, 20.998], [7.446, 10.276, 23.134], [4.014, 5.244, 19.032], [9.982, 5.154, 24.511], [3.417, 10.151, 13.148], [5.463, 8.331, 22.353], [7.542, 6.863, 22.152], [5.07, 7.082, 18.909], [4.008, 6.706, 23.851], [4.374, 10.464, 23.038], [9.386, 10.175, 19.285], [7.05, 9.104, 20.4], [9.892, 4.026, 12.748], [6.834, 2.007, 22.458], [5.709, 4.19, 19.55], [0.754, 10.213, 24.064], [4.348, 6.96, 16.155], [6.662, 5.607, 17.305], [5.223, 0.418, 15.0], [5.242, 3.42, 10.672], [0.529, 2.592, 12.032], [9.227, 8.502, 18.77], [7.559, 8.623, 17.775], [9.515, 5.963, 16.916], [8.071, 3.257, 12.385], [9.665, 3.687, 19.115], [4.055, 0.319, 16.411], [0.081, 8.211, 20.197], [0.8, 9.843, 16.404], [5.101, 10.323, 13.196], [7.312, 0.436, 13.102], [2.782, 1.622, 16.051], [8.808, 1.85, 16.578], [3.574, 5.197, 14.323], [9.196, 4.768, 14.587], [2.164, 3.047, 17.01], [0.152, 5.48, 15.693], [6.264, 3.675, 14.534], [0.107, 6.902, 14.448], [7.106, 2.353, 13.547], [7.051, 6.809, 14.95], [2.434, 6.779, 18.73]]}, "structure_after_r2SCAN": {"cell_angstrom": [10.5, 10.5, 30.0], "elements": "O O Si Si Si O O O Si O O Si O O Si O Si O Si Si O O O O O Si O Si O O O O Si O Si Si O O Si O O O O Si O O O O O O Si O O Si O O O O O O Si O Si O Si Si O O O Si Si O O O O O O O Hf O O Hf O Hf O Hf Hf O Hf O Hf Hf O O Hf O O O Hf O O O O O O Hf O O Hf O O Hf O O Hf O Hf O Hf O Hf Hf Hf O Hf O Hf O O O Hf O O O O O O O O O Hf O O Hf O O O O O Ti O O O O Ti O Ti W O O Ti O O Ti W O O Ti O O", "tags": "11100011100110011011101000011110000000100010011110101111001111101011100022111121112122111221121122212221122111211111211112212211121212112211111211111111111111111111111111", "positions_angstrom": [[5.896, 8.192, 9.784], [9.734, 1.13, 10.33], [1.118, 6.476, 11.374], [5.177, 0.056, 7.124], [10.236, 8.836, 7.51], [8.065, 0.122, 8.823], [1.271, 4.425, 13.884], [10.071, 0.291, 12.767], [4.355, 2.515, 11.554], [1.141, 4.42, 7.904], [4.697, 5.555, 5.944], [2.707, 4.647, 13.135], [8.725, 2.232, 14.689], [2.021, 5.082, 5.539], [1.091, 3.98, 6.337], [1.056, 7.926, 12.152], [3.394, 6.528, 15.161], [6.965, 6.523, 7.087], [9.169, 10.193, 9.86], [4.844, 4.691, 9.739], [1.277, 6.444, 9.749], [5.476, 10.496, 8.687], [7.961, 6.697, 9.518], [4.266, 1.364, 6.725], [8.49, 2.088, 7.094], [3.159, 6.142, 6.069], [2.283, 10.496, 5.754], [5.056, 9.54, 9.897], [10.287, 5.609, 11.705], [1.5, 0.289, 10.917], [5.482, 5.899, 10.574], [9.384, 10.019, 6.714], [2.674, 8.983, 6.267], [4.204, 9.258, 6.845], [2.622, 1.268, 6.737], [8.585, 3.684, 6.751], [8.774, 4.814, 7.931], [2.877, 6.382, 7.657], [2.644, 0.473, 9.807], [6.706, 0.15, 6.518], [2.934, 7.616, 5.386], [1.292, 8.655, 7.099], [2.411, 10.208, 19.194], [8.154, 0.487, 7.245], [1.854, 2.555, 6.159], [8.536, 9.445, 11.142], [3.231, 4.666, 9.543], [8.536, 8.683, 13.621], [5.883, 8.651, 13.666], [9.471, 7.399, 7.317], [7.228, 7.719, 13.524], [7.084, 4.106, 6.16], [7.179, 7.052, 12.053], [0.285, 1.123, 11.559], [5.506, 10.084, 11.345], [3.631, 1.55, 10.496], [10.009, 3.853, 5.904], [5.543, 4.683, 8.307], [2.833, 7.664, 14.15], [10.741, 0.986, 16.571], [8.673, 9.994, 12.675], [5.347, 9.314, 17.247], [1.301, 8.068, 13.773], [2.164, 1.002, 8.297], [6.683, 6.969, 10.494], [2.068, 5.464, 8.72], [2.439, 5.739, 11.973], [3.425, 9.532, 9.779], [3.309, 3.321, 12.466], [8.352, 6.4, 7.95], [6.032, 5.204, 6.834], [10.206, 9.215, 9.091], [9.814, 3.373, 22.859], [2.309, 10.234, 22.24], [10.31, 1.742, 20.919], [2.92, 9.671, 16.764], [8.348, 6.71, 19.389], [10.711, 8.659, 17.256], [3.751, 8.634, 22.689], [2.089, 6.122, 16.083], [8.158, 4.422, 20.924], [7.586, 4.72, 15.616], [10.393, 8.718, 24.504], [6.306, 3.706, 21.516], [2.339, 1.639, 24.165], [3.52, 1.598, 22.502], [3.733, 8.681, 18.657], [5.507, 5.799, 21.581], [6.398, 7.537, 16.8], [4.568, 3.416, 22.655], [9.126, 1.455, 22.654], [6.856, 10.434, 18.48], [3.38, 8.147, 20.718], [7.25, 4.79, 23.399], [6.374, 0.201, 21.542], [7.866, 0.829, 16.981], [10.205, 7.068, 22.618], [7.652, 7.781, 24.43], [6.376, 6.654, 23.478], [3.818, 4.356, 17.315], [10.32, 10.209, 22.364], [1.944, 3.59, 22.365], [2.42, 8.686, 24.319], [5.017, 1.303, 17.762], [0.989, 9.453, 14.541], [1.066, 6.96, 24.079], [2.163, 6.85, 22.38], [2.317, 1.66, 20.814], [6.7, 7.349, 20.476], [3.084, 5.003, 20.444], [2.332, 5.065, 24.388], [3.769, 1.268, 19.401], [8.303, 3.531, 17.069], [2.259, 2.678, 18.638], [8.295, 4.722, 18.914], [4.984, 10.049, 19.719], [9.159, 5.278, 22.62], [7.201, 1.173, 19.91], [0.945, 3.379, 20.345], [5.368, 1.799, 12.627], [1.692, 6.771, 20.396], [3.463, 5.21, 22.68], [0.951, 3.422, 24.059], [0.845, 3.833, 16.373], [8.822, 8.577, 23.025], [10.335, 1.457, 24.347], [0.834, 10.477, 20.525], [0.42, 5.275, 20.922], [4.946, 1.835, 20.892], [7.819, 10.371, 23.023], [4.368, 5.343, 18.916], [10.356, 5.248, 24.4], [3.557, 10.207, 13.255], [5.836, 8.426, 22.242], [7.915, 6.967, 22.039], [5.41, 7.189, 18.803], [4.381, 6.801, 23.74], [4.747, 10.558, 22.927], [9.724, 10.249, 19.177], [7.377, 9.193, 20.28], [9.982, 4.039, 12.782], [7.21, 2.095, 22.326], [6.034, 4.287, 19.467], [1.127, 10.307, 23.953], [4.593, 6.997, 16.082], [6.931, 5.669, 17.258], [5.531, 0.546, 14.923], [5.285, 3.421, 10.618], [0.58, 2.614, 12.003], [9.547, 8.576, 18.677], [7.86, 8.68, 17.666], [9.797, 5.989, 16.977], [8.134, 3.353, 12.352], [10.044, 3.782, 19.012], [4.34, 0.426, 16.314], [0.429, 8.305, 20.092], [1.088, 9.916, 16.306], [5.249, 10.363, 13.179], [7.428, 0.458, 13.056], [3.09, 1.748, 15.967], [9.103, 1.91, 16.447], [3.746, 5.224, 14.245], [9.362, 4.838, 14.614], [2.498, 3.179, 16.917], [0.37, 5.517, 15.684], [6.395, 3.616, 14.572], [0.308, 6.964, 14.466], [7.244, 2.381, 13.517], [7.208, 6.789, 14.873], [2.771, 6.88, 18.624]]}, "run_times": ["melt and quench of 2 cells with the learned potential PET-MAD, 64 runs (170 atoms): 3,708 to 6,446 s each on 4 vCPUs (AMD EPYC).", "r²SCAN relaxation, 128 runs (170 atoms): 111 to 1,023 s each on 16 vCPUs (AMD EPYC, Intel Xeon).", "HSE06 single point, 4 runs (170 atoms): 633 to 946 s each on 16 vCPUs (AMD EPYC, Intel Xeon)."]}